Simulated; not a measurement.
{"formula": "Sc3CrC3", "space_group": "Cmcm", "property": "plasma frequency and Fermi velocity", "method": {"name": "r²SCAN", "program": "The DFT code and BoltzTraP2 26.3.1", "known_error": "In our tests on 28 metals, its plasma frequencies missed the measured ones by 13% in the median and were mostly too high, most of all in the magnets Fe and FeSn, at 1.7 and 2.6 times the measured."}, "notes": ["BoltzTraP2 interpolated the bands from 200 irreducible k-points. The sums over the Fermi surface are at 300 K, without spin–orbit coupling. The plasma frequency is Drude's, unscreened. All electrons are taken to have one mean free path λ, which isn't calculated. Correlations that make electrons heavier are left out.", "These are the figures of the magnetic order that is given, and can change much with that order.", "The remaining notes are on the crystal's structure and ground state.", "r²SCAN puts the magnetic metals Cr, Fe and Co too low in energy beside many of their compounds, so one that has been made can seem unstable, most of all where that element is among its competing phases."], "caution": "The crystal's structure or ground state is in some doubt; see the notes after the results.", "structure": {"cell": {"a": 8.172, "b": 9.719, "c": 4.714}, "sites": [["Sc", "4c", 0, 0.1101, 0.25], ["Sc", "8g", 0.2187, 0.3816, 0.25], ["Cr", "4c", 0, 0.6918, 0.25], ["C", "4c", 0, 0.8775, 0.25], ["C", "8g", 0.207, 0.622, 0.25]], "relaxed_in": "r²SCAN", "starting_structure": "a calculated one from the Alexandria database"}, "values": {"plasma_frequency_eV": 2.03, "rms_fermi_velocity_1e5_m_per_s": 2.48, "resistivity_times_mean_free_path_1e-16_ohm_m2": 33.1, "lowest_plasma_frequency_eV": 1.37, "highest_plasma_frequency_eV": 2.89, "resistivity_times_mean_free_path_along_best_axis_1e-16_ohm_m2": 18.1, "resistivity_times_mean_free_path_along_worst_axis_1e-16_ohm_m2": 58.1, "spin_polarisation_of_current_percent": 23}, "ground_state": {"method": "r²SCAN", "program": "dft", "energy_above_hull_meV_per_atom": 20, "magnetic_order": "ferromagnetic", "kind_of_order_is_decided_in_this_method": false}, "notes_on_the_results": {"notes": ["The plasma frequency is 2.89 eV along c, 1.45 along b and 1.37 along a, with a root mean square of 2.03.", "The resistivity times λ is 18.1 × 10⁻¹⁶ Ω m² along c, 55.1 along a and 58.1 along b, with a harmonic mean of 33.1.", "The mean plasma frequency is 1.59 eV for the majority spin and 1.26 eV for the minority spin, which add in squares. In these sums the two spins have 0.19 and 0.15 states per eV and atom, with root-mean-square velocities of 2.58 and 2.33 × 10⁵ m/s. With one relaxation time, the current's spin polarisation is 23%, in favour of the majority spin.", "The remaining notes are on the crystal's structure and ground state.", "The magnetic order is undecided, since the lowest states are too close to rank with confidence. DFT often gives a metal weak moments that the real one lacks, so this one's may not be real."]}, "run_times": {"this_property": ["r²SCAN single point with band energies, 3 runs (14 atoms, 512 k-points, spin-polarised): from 21 s (bands at 80 k-points) to 42 s (bands at 320 k-points) on 16 vCPUs (AMD EPYC), summing to 90 s.", "BoltzTraP2, band interpolation and Boltzmann transport, 2 runs (14 atoms, 10 bands): 4 s (80 irreducible k-points) and 5 s (200 irreducible k-points) on 4 vCPUs (AMD EPYC).", "Together these used 25 vCPU-minutes."]}}